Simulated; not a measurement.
{"formula": "ZrRuZn11", "space_group": "C2/m", "property": "Bader charges", "method": {"name": "r²SCAN, with Bader's analysis of the density", "program": "our DFT code", "known_error": "In our tests on over 100 crystals, our DFT code's and VASP's mean charges of an element differed by 0.01 e in the median, and by about 0.3 e at most, in perchlorates, where our DFT code's match a calculation with all the electrons."}, "notes": ["Sites are numbered by element in the order of the structure's list, and are given only where an element's atoms differ by 0.05 e or more.", "A Bader charge is not an oxidation state: in a salt it's usually smaller, and in an alloy it also counts how the atoms share the space.", "Our own script averages the atoms' charges, and gives any maximum of the density on a bond between two like atoms of a non-metal or metalloid to those atoms.", "Electrons between the atoms, as in an electride, count as an atom's unless the density has a maximum there."], "values": {"mean_charges_e": {"Zr": 1.51, "Ru": -0.86, "Zn": -0.06}, "charges_of_unlike_sites_e": {"Zn1": 0.03, "Zn2": -0.16, "Zn3": -0.08, "Zn4": 0.0}, "mean_basin_volumes_Å3": {"Zr": 16.4, "Ru": 18.0, "Zn": 14.3}}, "structure": {"cell": {"a": 5.083, "b": 12.431, "c": 6.503, "beta": 111.53}, "sites": [["Zr", "2a", 0, 0, 0], ["Ru", "2c", 0, 0, 0.5], ["Zn", "2d", 0, 0.5, 0.5], ["Zn", "4e", 0.25, 0.25, 0], ["Zn", "8j", 0.1059, 0.3935, 0.2121], ["Zn", "8j", 0.1569, 0.173, 0.3528]], "relaxed_in": "r²SCAN", "starting_structure": "a calculated one from the Alexandria database"}, "ground_state": {"method": "r²SCAN", "program": "our DFT code", "energy_above_hull_meV_per_atom": 75, "magnetic_order": "none"}, "run_times": {"this_property": ["Our DFT code, r²SCAN single point with Bader charges (13 atoms, 450 k-points): 30 s on 16 vCPUs (Intel Xeon)."]}}